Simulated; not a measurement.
{"formula": "WS2", "space_group": "P6_3/mmc", "property": "a dopant's or impurity's charge states, levels and formation energy", "of": {"defect": "interstitial Na"}, "series": ["Guests between the atoms in WS2 (P6_3/mmc)", "Na between the atoms in different crystals"], "results": {"r²SCAN+rVV10": {"method": {"name": "r²SCAN+rVV10 supercell at one k-point, searched from several starting structures in PBEsol, corrected for its size, and set against HSE06's band edges, with the energies of the states that are stable or nearly so from a larger supercell of 114 atoms at four k-points", "program": "VASP 6.6.1 for the supercells and the alignment of the band edges, and our DFT code for the host's permittivities, gap in HSE06 and competing phases, with our own scripts for the search, the relaxations and the size correction", "known_error": "As it's run here, against 10 measured levels of interstitials (all in Si or Ge), this method was 0.08 eV off on average, or 7% of the gap (18% at worst), where guessing mid-gap is 27% off. Any that it didn't find in the gap (2) count as at its edge. That passed our mark. The tests of the method as it's run here weren't blind: the calculation, and our rules for which values count, were refined after results on those cases had been seen, though nothing was fitted to them. Formation energies were checked only for 8 interstitial 3d metals in Si, and were 0.43 eV (16%) from measured ones on average, and mostly too low.", "formation_energies": "They are VASP's, all raised by 0.05 eV, which is our DFT code's difference from it on single points at a charge of +1, each with its own elements. That is because VASP's PAW files here are lighter."}, "values": {"host_band_gap_in_HSE06_eV": 1.58, "stable_charges": [1, 0], "transition_levels": [{"charges": "+1/0", "rests_on": "a hydrogen-like model with r²SCAN's band mass", "above_valence_band_eV": 1.5, "below_conduction_band_eV": 0.08, "kind": "shallow donor"}], "formation_energy_with_fermi_level_at_valence_band_top_eV": {"+1": 0.23, "0": 1.74}, "formation_energy_with_fermi_level_in_mid_gap_eV": 1.02, "growth_for_these_energies": {"favours_the_defect": "most", "chemical_potentials_from_elements_at_0_K_eV": {"Na": -1.22}, "in_equilibrium_with": ["elemental W", "solid Na₂S from the Materials Project"]}}, "bader_charges": {"method": "Bader's partition of r²SCAN+rVV10's density in our DFT code, on VASP's structures and spins, in units of e. They are usually much smaller than formal charges.", "by_the_cell's_charge": {"+1": {"guest": 0.84, "nearest_neighbours": [{"element": "S", "count": 6, "mean_charge": -0.82, "in_the_perfect_crystal": -0.73}]}}}, "second_code": {"method": "Our DFT code repeated the stable states in r²SCAN+rVV10 as single points on VASP's structures and spins, with its own PAW files and its own energies of the elements. It then searched each for a lower electronic state, with the spin free and the atoms held. The structures, the band edges, any change in a larger supercell and any hydrogen-like estimate are taken from the first calculation, so those aren't checked.", "formation_energy_from_the_elements_in_mid_gap": {"VASP_eV": -0.25, "dft_eV": -0.2, "difference_as_percent": 20.6}, "search_by_charge": {"+1": "It found no state more than 0.05 eV lower."}}}, "HSE06": {"method": {"name": "HSE06 supercell at one k-point, with the atoms relaxed from where r²SCAN+rVV10 left them after a search in PBEsol, and corrected for its size, with r²SCAN+rVV10's changes of energy in a larger supercell of 114 atoms at four k-points", "program": "Our DFT code, after the semilocal runs in VASP 6.6.1, with our own scripts for the search, the relaxations and the size correction", "known_error": "As it's run here, against 9 measured levels of interstitials (all in Si or Ge), this method was 0.13 eV off on average, or 12% of the gap (28% at worst), where guessing mid-gap is 26% off. Any that it didn't find in the gap (2) count as at its edge. That missed our pass mark, since it lacked over a fifth of the levels. It gave no value for 1 more. The tests of the method as it's run here weren't blind: the calculation, and our rules for which values count, were refined after results on those cases had been seen, though nothing was fitted to them."}, "values": {"host_band_gap_eV": 1.59, "stable_charges": [1, 0], "transition_levels": [{"charges": "+1/0", "rests_on": "a hydrogen-like model with r²SCAN's band mass", "above_valence_band_eV": 1.51, "below_conduction_band_eV": 0.08, "kind": "shallow donor"}]}}, "DD-RSH-CAM": {"method": {"name": "DD-RSH-CAM supercell at one k-point, with the atoms relaxed from where r²SCAN+rVV10 left them after a search in PBEsol, and corrected for its size, with r²SCAN+rVV10's changes of energy in a larger supercell of 114 atoms at four k-points", "program": "Our DFT code, after the semilocal runs in VASP 6.6.1, with our own scripts for the search, the relaxations and the size correction", "known_error": "As it's run here, against 9 measured levels of interstitials (all in Si or Ge), this method was 0.23 eV off on average, or 20% of the gap (54% at worst), and mostly too high, where guessing mid-gap is 26% off. Any that it didn't find in the gap (2) count as at its edge. That missed our pass mark, since it lacked over a fifth of the levels. It gave no value for 1 more. The tests of the method as it's run here weren't blind: the calculation, and our rules for which values count, were refined after results on those cases had been seen, though nothing was fitted to them."}, "values": {"host_band_gap_eV": 1.62, "stable_charges": [1, 0], "transition_levels": [{"charges": "+1/0", "rests_on": "a hydrogen-like model with r²SCAN's band mass", "above_valence_band_eV": 1.54, "below_conduction_band_eV": 0.08, "kind": "shallow donor"}]}}}, "agreement": "The functionals r²SCAN+rVV10, HSE06 and DD-RSH-CAM agree that this defect can turn positive (a donor level), and that it is stable at a charge of +1 and 0. A level counts here however deep it is, and needn't dope the crystal. The one level that can be compared is (+1/0): r²SCAN+rVV10, HSE06 and DD-RSH-CAM make it shallow by the same hydrogen-like model, and differ by under 1% of the gap. These results aren't independent: the hybrids start from r²SCAN+rVV10's structures and spins, or from each other's, and try no other charge, and r²SCAN+rVV10 takes HSE06's band edges.", "formation_energy_from_the_elements_in_mid_gap": {"about": "The guest comes from its element at 0 K, and any atom that it replaces returns to its own, so no compound limits their chemical potentials. The Fermi level is in the middle of HSE06's gap, and each method has its own lowest charge there. The elements have r²SCAN's structures and magnetic orders in each method, but for weak moments and moves worth under 0.05 eV, and any change that r²SCAN found in a larger supercell is added in each. Unless it's noted otherwise, the r²SCAN and rev-vdW-DF2 values are VASP's, shifted by our DFT code's difference from it on single points in r²SCAN. The HSE06 value comes from the same code and supercells as its levels, with no dispersion forces. The rev-vdW-DF2 value comes from single points in VASP on r²SCAN's structures and spins, at each charge within 0.5 eV of the lowest in r²SCAN. HSE06's and rev-vdW-DF2's formation energies haven't been checked against measurements.", "r²SCAN+rVV10": {"program": "VASP, shifted towards our DFT code", "charge": 1, "energy_eV": -0.2}, "HSE06": {"program": "our DFT code", "charge": 1, "energy_eV": 0.11, "by_charge_with_fermi_level_at_valence_band_top_eV": {"+1": -0.68}}, "rev-vdW-DF2": {"program": "VASP, shifted towards our DFT code", "charge": 1, "energy_eV": 0.07}, "agreement": {"on_the_sign": "they disagree", "spread_eV": 0.31, "spread_as_percent_of_the_mean_size": 245}}, "explaining_quantities": {"about": "These are for the first supercell, and the charges that came out stable, except those whose energy is only an estimate. Each functional relaxes from the last one's structure, and stops once it's predicted to gain under 8 meV more (16 in r²SCAN, after its first step), so distances may be a few hundredths of an Å off its own minimum, or still the last one's. One k-point can split bonds that should be equal, by as much as 6% for a soft centre in a narrow gap, and so a splitting of that size doesn't show a real distortion. A guest's move off its site may be false too. Orbitals are Kohn–Sham ones at the supercell's one k-point, which misses the band edges, and count from that functional's own valence-band top with no correction for the cell's charge, so they aren't transition levels. The nearest atoms needn't all be bonded.", "host_band_edges_on_r²SCAN+rVV10's_structure_with_the_mean_potentials_aligned": {"r²SCAN+rVV10": {"valence_band_top_eV": 0.0, "conduction_band_bottom_eV": 1.15}, "HSE06": {"valence_band_top_eV": -0.25, "conduction_band_bottom_eV": 1.33}}, "host_static_permittivity_in_r²SCAN_principal_values": [5.4, 13.3, 13.3], "r²SCAN+rVV10": {"moments_and_shares": "within VASP's atomic spheres", "by_charge": {"+1": {"nearest_atoms_Å": {"S": [2.54, 2.55, 2.55, 2.55, 2.55, 2.55]}, "largest_move_of_a_host_atom_Å": 0.16, "the_cell's_moment_μB": 0, "highest_filled_orbital": {"eV": -0.33, "percent_on_the_guest": 0}, "lowest_empty_orbital": {"eV": 1.5, "percent_on_the_guest": 0}}}}, "HSE06": {"moments_and_shares": "Hirshfeld's and Voronoi's, in our DFT code", "by_charge": {"+1": {"nearest_atoms_Å": {"S": [2.55, 2.55, 2.55, 2.55, 2.55, 2.56]}, "largest_move_of_a_host_atom_Å": 0.16, "the_cell's_moment_μB": 0, "highest_filled_orbital": {"eV": -0.38, "percent_on_the_guest": 0}, "lowest_empty_orbital": {"eV": 1.96, "percent_on_the_guest": 0}}}}, "DD-RSH-CAM": {"moments_and_shares": "Hirshfeld's and Voronoi's, in our DFT code", "by_charge": {"+1": {"no_atom_moved_in_this_functional": true, "nearest_atoms_Å": {"S": [2.55, 2.55, 2.55, 2.56, 2.56, 2.56]}, "largest_move_of_a_host_atom_Å": 0.16, "the_cell's_moment_μB": 0, "highest_filled_orbital": {"eV": -0.36, "percent_on_the_guest": 0}, "lowest_empty_orbital": {"eV": 2.0, "percent_on_the_guest": 0}}}}}, "structure": {"host": {"relaxed_in": "r²SCAN+rVV10", "relaxed_by": "our DFT code", "cell": {"a": 3.17, "c": 12.494}, "sites": [["W", "2c", "1/3", "2/3", 0.25], ["S", "4f", "1/3", "2/3", 0.6249]], "starting_structure": "a measured one from the Crystallography Open Database"}, "defect_in_r²SCAN+rVV10": {"supercell_vectors_Å": [[9.511, 0.0, 0.0], [4.756, 8.237, 0.0], [0.0, 0.0, 12.494]], "the_16_nearest_atoms_from_the_guest_by_charge_Å": {"+1": [["S", 0.01, -1.87, 1.72], ["S", -1.62, 0.95, 1.72], ["S", 0.0, 1.88, -1.72], ["S", -1.63, -0.94, -1.72], ["S", 1.63, -0.94, -1.72], ["S", 1.63, 0.95, 1.71], ["W", -1.59, -0.92, 3.24], ["W", 1.6, -0.92, 3.24], ["W", 0.0, 1.84, 3.24], ["W", -1.59, 0.92, -3.25], ["W", 0.01, -1.84, -3.25], ["W", 1.6, 0.92, -3.25], ["S", -3.16, -1.82, 1.66], ["S", -3.17, 1.83, -1.67], ["S", 3.17, -1.82, 1.66], ["S", 3.17, 1.83, -1.67]]}}}, "notes": {"on all the methods": ["Charges from +1 to −1 were calculated, in a supercell of 54 atoms whose images lie 9.5 Å apart. There, at one mean-value k-point, away from Γ, VASP relaxed 20 defect structures with PBEsol, and then, with r²SCAN+rVV10, the best at each charge that the defect held. A relaxation stops, often at its first step in the second functional, once it is predicted to gain under 4 meV more in the first or 8 meV in the second (16 after its first step), and that gain is counted. One that runs out of steps may have up to 50 meV left. The size correction (after Kumagai and Oba) uses a static permittivity of 5.4 to 13.3 by axis. That correction takes the crystal as uniform, and served for the search's comparisons of sites, structures and spins in PBEsol and r²SCAN+rVV10, and for relaxation energies. For the formation energies and levels it was then replaced, in each functional and supercell, by a like correction for a Gaussian charge in a stack of dielectric slabs, one for each layer, with 0.8 Å of vacuum between them and the same overall permittivities. That includes a dipole across the nearest gap between layers, whose size was matched to the far atoms' potentials. None of the tests against measurements used the slabs. Of the structures in PBEsol, 12 began from random places, at a charge of +1. Where PBEsol left other forms near the best there, the lowest few were relaxed in r²SCAN+rVV10 too. That stage found no clearly lower state that is counted.", "Each layer's mean position in its plane was held, since in a supercell one defect can make whole layers slide, as it couldn't in a large crystal.", "Only its likeliest places and some random ones were calculated, so a lower one may have been missed.", "A guest that takes a host atom's site, and leaves that atom between the others, can count as this defect too, but the search often misses such forms. The values aren't compared with those of the two as separate defects, which may cost less.", "Only the nearest neighbours are listed, so longer bonds may be left out.", "Every value leaves out spin–orbit coupling, which in r²SCAN+rVV10 narrows the host's gap by 0.05 eV (4%).", "The host was relaxed with its symmetry kept. On a coarser k-mesh that both codes took, VASP's gap with the supercell's PAW files differs from our DFT code's in HSE06 by +0.033 eV (+2.1%), and in DD-RSH-CAM by +0.042 eV (+2.6%). The conduction-band bottom is set by our DFT code's gap, so depths below it from VASP's cells would change by as much against VASP's own.", "DD-RSH-CAM's share of exact exchange comes from the electronic permittivity in r²SCAN, and wasn't made self-consistent. Fitted to the screening in the random-phase approximation on r²SCAN's bands, its inverse range is 1.40 Å⁻¹.", "The search can still miss a lower structure. In 91 settled defects of a random sample, twelve further random starting structures at each charge that they held lowered the least energy at some Fermi level by over 0.1 eV in 11, in r²SCAN's first supercell. The median of those falls was 0.4 eV (17% of the gap), and the largest 1.9 eV. Counting unstable charges too, 27 of 424 states fell by over 0.1 eV. This record's values include no such further random structures.", "To scale any error here, 0.1 eV is 6.3% of this crystal's gap in HSE06. The tests and other runs of ours that the methods' notes cite mostly used earlier builds of the programs."], "on r²SCAN+rVV10": ["Aligned by the mean electrostatic potential, HSE06's valence-band top lies 0.25 eV below r²SCAN+rVV10's, and its conduction-band bottom 0.19 eV above r²SCAN+rVV10's, whose gap is 1.15 eV with the supercell's settings. Unless it is said below, a deep level stays put while those edges move, so its depth changes by that edge's shift.", "With r²SCAN+rVV10, VASP also relaxed the states that are stable or nearly so in a larger supercell, of 114 atoms whose images lie 13.8 Å apart, and corrected them likewise. That changed their energies by +0.05 eV at +1. In that cell they and the perfect crystal were last relaxed with four k-points in place of one, which by itself changed their energies by up to 0.01 eV. The results include those changes, while the structures are the first cell's. Any other charge takes the change of the nearest one that was repeated. Counting from the valence-band top, the first cell alone gave (+1/0) shallow, about 0.076 eV from the conduction-band bottom by a hydrogen-like model.", "The level (+1/0) is shallow: no deeper state of its electron was found by a search that began in PBEsol, and a hydrogen-like model with a calculated band mass of 0.54 free-electron masses binds it by roughly 0.076 eV.", "At a charge of +1, it has 6 S at 2.55 Å.", "From its element at 0 K, whatever else that would form, it costs 1.22 eV less.", "The chemical potentials rest on energies at 0 K in r²SCAN+rVV10, by our DFT code, of the elements, the host and any competing phases, each relaxed within its symmetry and searched for lower magnetic states in small cells. Those phases were picked from lists of known and predicted crystals by earlier calculations and learned potentials' estimates, so one may have been missed. Unmeasured cells that seem to be only the host with a little of the guest weren't counted."], "on HSE06": ["Our DFT code then relaxed the perfect cell and two of the defect's structures in HSE06, on the same lattice but without dispersion forces. The perfect cell's atoms moved by up to 0.01 Å, which gained 0.04 eV, and the defect's structures were given the same moves beforehand. The valence-band top and the gap of 1.59 eV are HSE06's by our DFT code for the crystal's own cell, whose atoms were relaxed likewise, but on a k-mesh and with its symmetry kept. That widened the gap by 0.01 eV.", "At each structure's end our DFT code searched for a lower electronic state, with the net spin free. The atoms were held in that search, so it can miss a state that is lower only once they have moved. For the states that count it found none more than 0.03 eV lower.", "With r²SCAN+rVV10, VASP also relaxed the states that are stable or nearly so in a larger supercell, of 114 atoms whose images lie 13.8 Å apart, and corrected them likewise. That changed their energies by +0.05 eV at +1. In that cell they and the perfect crystal were last relaxed with four k-points in place of one, which by itself changed their energies by up to 0.01 eV. HSE06 wasn't run in that cell, and its energies at those charges are given the same changes. Any other charge takes the change of the nearest one that was repeated.", "As the Fermi level rises through the gap, the defect's charge goes from +1 to 0. (+1/0) is shallow: no deeper state of its electron was found, and a hydrogen-like model with a calculated band mass of 0.54 free-electron masses binds it by roughly 0.076 eV. No negative state was found to be stable in the gap.", "Counting from the valence-band top, the study from r²SCAN+rVV10's energies, in HSE06's gap of 1.58 eV on r²SCAN's structure, has (+1/0) shallow, about 0.076 eV from the conduction-band bottom by a hydrogen-like model.", "At a charge of +1, it has 6 S at 2.55 Å.", "In HSE06 some of the charge is in a band at a charge of 0, so that state is left out.", "The defect's own relaxation in HSE06 gained 0.00 eV at +1.", "These further numbers aren't settled. A state at a charge of 0 isn't counted, since some of the charge is in a band. If it is counted, then by HSE06's own states, at +1 and 0, (+1/0) lies 0.07 eV inside the conduction band. The energy of so spread an electron depends on the cell. At its one k-point, the perfect crystal's lowest empty level lies 0.40 eV above the conduction-band bottom, and the electron gains up to 0.13 eV by exchange with itself.", "A shallow level's depth isn't the hybrid's own, since the model takes the mass and permittivity that the study in r²SCAN used."], "on DD-RSH-CAM": ["Our DFT code then relaxed the perfect cell and two of the defect's structures in DD-RSH-CAM, on the same lattice but without dispersion forces. The perfect cell's atoms moved by up to 0.01 Å, which gained 0.03 eV, and the defect's structures were given the same moves beforehand. The valence-band top and the gap of 1.62 eV are DD-RSH-CAM's by our DFT code for the crystal's own cell, whose atoms were relaxed likewise, but on a k-mesh and with its symmetry kept. That widened the gap by 0.01 eV. DD-RSH-CAM's share of exact exchange falls from 100% at short range to 9% at long range, which is the inverse of the crystal's electronic permittivity, and is half way between at 0.3 Å. Where a band edge is made of d levels whose shell isn't full, DD-RSH-CAM's gap can be far too wide: by 1 to 3 eV in the monoxides from MnO to NiO (Liu et al., 2020, J. Phys.: Condens. Matter 32, 015502). In our tests it is 0.7 eV too wide in TiO₂, whose shell is empty, and in LiCoO₂, whose cobalt has no moment, it is 6.5 eV where HSE06 gives 4.2.", "At each structure's end our DFT code searched for a lower electronic state, with the net spin free. The atoms were held in that search, so it can miss a state that is lower only once they have moved. For the states that count it found none more than 0.03 eV lower.", "With r²SCAN+rVV10, VASP also relaxed the states that are stable or nearly so in a larger supercell, of 114 atoms whose images lie 13.8 Å apart, and corrected them likewise. That changed their energies by +0.05 eV at +1. In that cell they and the perfect crystal were last relaxed with four k-points in place of one, which by itself changed their energies by up to 0.01 eV. DD-RSH-CAM wasn't run in that cell, and its energies at those charges are given the same changes. Any other charge takes the change of the nearest one that was repeated.", "As the Fermi level rises through the gap, the defect's charge goes from +1 to 0. (+1/0) is shallow: no deeper state of its electron was found, and a hydrogen-like model with a calculated band mass of 0.54 free-electron masses binds it by roughly 0.076 eV. No negative state was found to be stable in the gap.", "Counting from the valence-band top, the study from r²SCAN+rVV10's energies, in HSE06's gap of 1.6 eV, has (+1/0) shallow, about 0.076 eV from the conduction-band bottom by a hydrogen-like model.", "At a charge of +1, it has 6 S at 2.56 Å.", "In DD-RSH-CAM some of the charge is in a band at a charge of 0, so that state is left out.", "The defect's own relaxation in DD-RSH-CAM gained 0.00 eV at +1.", "These further numbers aren't settled. A state at a charge of 0 isn't counted, since some of the charge is in a band. If it is counted, then by DD-RSH-CAM's own states, at +1 and 0, (+1/0) lies 0.03 eV inside the conduction band. The energy of so spread an electron depends on the cell. At its one k-point, the perfect crystal's lowest empty level lies 0.42 eV above the conduction-band bottom, and the electron gains up to 0.18 eV by exchange with itself.", "A shallow level's depth isn't the hybrid's own, since the model takes the mass and permittivity that the study in r²SCAN used."]}, "run_times": ["HSE06 single point, with a search for lower states, in our DFT code (54 atoms): 12 s on one H200.", "HSE06 relaxation, with a search for lower states, in our DFT code, 3 runs (54 to 55 atoms): 13 to 29 s each on one H200.", "HSE06 band edges of the host in our DFT code (6 atoms): 5 s on 16 vCPUs (AMD EPYC).", "HSE06 relaxation of the host's own cell in our DFT code (6 atoms): 15 s on 8 vCPUs (AMD EPYC).", "HSE06 band edges of the host in our DFT code (6 atoms): 19 s on 8 vCPUs (AMD EPYC).", "DD-RSH-CAM single point, with a search for lower states, in our DFT code (54 atoms): 22 s on one H200.", "DD-RSH-CAM relaxation, with a search for lower states, in our DFT code, 3 runs (54 to 55 atoms): 12 to 41 s each on one H200.", "DD-RSH-CAM band edges of the host in our DFT code (6 atoms): 8 s on 16 vCPUs (AMD EPYC).", "DD-RSH-CAM relaxation of the host's own cell in our DFT code (6 atoms): 13 s on 8 vCPUs (AMD EPYC).", "DD-RSH-CAM band edges of the host in our DFT code (6 atoms): 12 s on 8 vCPUs (AMD EPYC).", "HSE06 single point of a reference in our DFT code (1 atoms): 32 s on 8 vCPUs (Intel Xeon).", "r²SCAN+rVV10 single point, with a search for lower states, in our DFT code, 2 runs (54 to 55 atoms): 66 to 108 s each on 8 vCPUs (Intel Xeon).", "r²SCAN+rVV10 single point of a reference in our DFT code (1 atoms): 8 s on 8 vCPUs (Intel Xeon)."]}